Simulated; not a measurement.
{"formula": "La2ZnTe", "space_group": "Cmcm", "property": "electric field gradients and quadrupole couplings", "method": {"name": "r²SCAN+rVV10", "program": "dft", "known_error": "In our tests on 74 crystals, none a known magnet or with a U, 83 quadrupole couplings lay typically 10% from the measured ones, but small ones can be far off, and in four salts with nearly degenerate d orbitals Fe's Mössbauer splittings were mostly 1.6 to 3 times too large."}, "notes": ["The gradients are for atoms at rest. Vzz is the tensor's principal value of largest size. A coupling is the size of eQVzz/h, for the isotope's tabulated quadrupole moment Q (Stone, IAEA, INDC(NDS)-0833, 2021). A site's number counts its element's sites in the structure's order.", "Spin–orbit coupling is left out, which can move the gradients at and beside Te. In our tests it moved some heavy elements' by next to nothing, and Bi's in Bi₂Se₃ by over half.", "The gradients are those of the magnetic state, whose order, uneven filling of the orbitals or slight distortion can give a site a gradient or an asymmetry that the structure's symmetry forbids. Where it makes a site's atoms differ, the largest is given. An NQR line leaves out the hyperfine field of that order, which would split it.", "The remaining notes are on the crystal's structure and ground state.", "r²SCAN+rVV10 can give a metal moments that are too large, or that the real one lacks, and can choose the wrong order."], "caution": "Some of these results are doubtful; see the notes after them.", "structure": {"cell": {"a": 4.43, "b": 24.702, "c": 4.552}, "sites": [["La", "4c", 0, 0.0619, 0.25], ["La", "4c", 0, 0.3259, 0.25], ["Zn", "4c", 0, 0.4641, 0.25], ["Te", "4c", 0, 0.1935, 0.25]], "relaxed_in": "r²SCAN+rVV10", "starting_structure": "a calculated one from the Alexandria database"}, "values": {"sites": {"La1": {"Vzz_1e21_V_per_m2": 2.12, "asymmetry": 0.34, "Vzz_axis": "along b (towards a neighbouring Te)", "isotope": "139La", "quadrupole_coupling_size_MHz": 10.5, "highest_NQR_line_MHz": 2.23}, "La2": {"Vzz_1e21_V_per_m2": -0.5, "asymmetry": 0.41, "Vzz_axis": "along c", "isotope": "139La", "quadrupole_coupling_size_MHz": 2.48, "highest_NQR_line_MHz": 0.522}, "Zn": {"Vzz_1e21_V_per_m2": 2.42, "asymmetry": 0.77, "isotope": "67Zn", "quadrupole_coupling_size_MHz": 7.13, "highest_NQR_line_MHz": 1.96}, "Te": {"Vzz_1e21_V_per_m2": -0.82, "asymmetry": 0.63}}}, "ground_state": {"method": "r²SCAN+rVV10", "program": "dft", "energy_above_hull_meV_per_atom": 68, "magnetic_order": "antiferromagnetic"}, "notes_on_the_results": {"notes": ["At La1, a coarser mesh of k-points changes the gradient by 7%.", "At La2, a coarser mesh of k-points changes the gradient by 6%.", "At Zn and Te, a coarser mesh of k-points may change the gradient by up to a quarter, or by 0.04 × 10²¹ V/m² where it is small."]}, "run_times": {"this_property": ["r²SCAN+rVV10 single point with electric field gradients, 2 runs (16 atoms, spin-polarised): 1.7 min (216 k-points) and 2.3 min (396 k-points) on 16 vCPUs (AMD EPYC)."]}}